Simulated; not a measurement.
{"series": "Nb in silicides, on a metal's site", "what_changes": "the host", "about": "These values are gathered from the members' own records, and the series may have further members that aren't given here. A pair of members is compared in the methods that have both. The methods disagree on it if two put it in opposite orders, each by more than any stated margin, and it's otherwise too close to tell if one is within that margin. Signs are counted likewise. A percentage is null where the mean size is within the margin. Agreement between methods doesn't show that they're right.", "quantities": [{"quantity": "the solution energy from the guest's element, with the replaced atom going to its own pure element, in eV", "methods_and_checks": [{"for": ["C49 TiSi₂ (Ti site)", "TiSi (Ti site)", "TiSi₂ (Ti site)", "Ti₅Si₃ (Ti site)", "CoSi₂ (Co site)", "NiSi (Ni site)", "NiSi₂ (Ni site)", "Ni₂Si (Ni site)", "Ni₃Si (Ni site)", "ZrSi₂ (Zr site)", "MoSi₂ (Mo site)", "Mo₃Si (Mo site)", "CsCl-type RuSi (Ru site)", "RhSi (Rh site)", "Pd₂Si (Pd site)", "TaSi₂ (Ta site)", "WSi₂ (W site)", "IrSi (Ir site)"], "about": "Calculated in the DFT code at 0 K, at r²SCAN's structures, which began from a learned potential's search. The other methods are single points. These solution energies haven't been checked against measurements."}, {"for": ["VSi₂ (V site)", "CoSi (Co site)"], "about": "The other methods are single points. These solution energies haven't been checked against measurements."}], "members": [{"member": "C49 TiSi₂ (Ti site)", "r²SCAN": 0.39, "PBEsol": 0.43, "RPBE": 0.36, "optB86b-vdW": 0.44}, {"member": "TiSi (Ti site)", "r²SCAN": 0.25, "PBEsol": 0.29, "RPBE": 0.25, "optB86b-vdW": 0.32}, {"member": "TiSi₂ (Ti site)", "r²SCAN": -0.08, "PBEsol": -0.03, "RPBE": -0.09, "optB86b-vdW": -0.01}, {"member": "Ti₅Si₃ (Ti site)", "r²SCAN": 0.22, "PBEsol": 0.24, "RPBE": 0.22, "optB86b-vdW": 0.26}, {"member": "VSi₂ (V site)"}, {"member": "CoSi (Co site)"}, {"member": "CoSi₂ (Co site)", "r²SCAN": 2.64, "PBEsol": 2.9, "RPBE": 2.53, "optB86b-vdW": 2.74}, {"member": "NiSi (Ni site)", "r²SCAN": 1.93, "PBEsol": 2.02, "RPBE": 1.65, "optB86b-vdW": 1.82}, {"member": "NiSi₂ (Ni site)", "r²SCAN": 2.91, "PBEsol": 2.85, "RPBE": 2.56, "optB86b-vdW": 2.65}, {"member": "Ni₂Si (Ni site)", "r²SCAN": 1.0, "PBEsol": 1.11, "RPBE": 0.77, "optB86b-vdW": 0.9}, {"member": "Ni₃Si (Ni site)", "r²SCAN": 1.25, "PBEsol": 1.28, "RPBE": 1.01, "optB86b-vdW": 1.12}, {"member": "ZrSi₂ (Zr site)", "r²SCAN": 1.01, "PBEsol": 0.94, "RPBE": 0.93, "optB86b-vdW": 1.01}, {"member": "MoSi₂ (Mo site)", "note": "Its own record lists a doubt.", "r²SCAN": 0.17, "PBEsol": 0.14, "RPBE": 0.11, "optB86b-vdW": 0.1}, {"member": "Mo₃Si (Mo site)", "r²SCAN": -0.38, "PBEsol": -0.34, "RPBE": -0.33, "optB86b-vdW": -0.35}, {"member": "CsCl-type RuSi (Ru site)", "note": "Its own record lists a doubt.", "r²SCAN": 1.52, "PBEsol": 1.36, "RPBE": 1.31, "optB86b-vdW": 1.26}, {"member": "RhSi (Rh site)", "note": "Its own record lists a doubt.", "r²SCAN": 1.95, "PBEsol": 1.98, "RPBE": 1.79, "optB86b-vdW": 1.83}, {"member": "Pd₂Si (Pd site)", "r²SCAN": 0.85, "PBEsol": 0.98, "RPBE": 0.83, "optB86b-vdW": 0.91}, {"member": "TaSi₂ (Ta site)", "r²SCAN": -0.24, "PBEsol": -0.24, "RPBE": -0.26, "optB86b-vdW": -0.25}, {"member": "WSi₂ (W site)", "note": "Its own record lists a doubt.", "r²SCAN": -0.48, "PBEsol": -0.5, "RPBE": -0.53, "optB86b-vdW": -0.52}, {"member": "IrSi (Ir site)", "r²SCAN": 0.85, "PBEsol": 0.84, "RPBE": 0.74, "optB86b-vdW": 0.72}]}, {"quantity": "the migration barrier of the guest and a vacancy as a pair, along the easiest direction, in eV"}, {"quantity": "the activation energy at a fixed concentration of vacancies, in eV"}, {"quantity": "the binding energy of the lowest pair of the guest and a vacancy, positive where they attract, in eV"}]}